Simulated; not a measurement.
{"formula": "C7H4O3Pb", "space_group": "P2_1/c", "property": "one free layer's structure and bands, and the energy to peel it off the crystal", "method": {"name": "r²SCAN+rVV10, with HSE06 for the gap that is marked so", "program": "dft", "known_error": "In our tests its exfoliation energies lay within the wide scatter of measurements for three crystals and 35% under the one measurement for a fourth, the gaps of 11 monolayers were on average a fifth narrower than tunnelling spectra give on a substrate (which itself narrows them), and the ionisation energies of three dichalcogenides were within 0.15 eV of the usual values on a substrate, so that with the narrow gaps their affinities came out 0.4 to 0.6 eV too large, while wide-gap BN's ionisation energy was 1.5 eV too small. Those tests were all without HSE06."}, "notes": ["Here k is in the reciprocal vectors of the layer's cell.", "The layer's other figures leave out spin–orbit coupling.", "The shortest contact between the crystal's layers is H–H.", "The layer was relaxed with about 14 Å of vacuum between its images, keeping its symmetry, and wasn't tested for distortions or unstable vibrations. Its cell is converged to about 0.3% by its stress, with any steps made between relaxations in fixed cells.", "The space group and the ground state are the bulk crystal's, as are the sizes of the errors in the later notes, though their warnings about the method hold for the layer too.", "The remaining notes are on the crystal's structure and ground state.", "The gap in r²SCAN+rVV10 is typically 20 to 30% too narrow, by our tests."], "caution": "Some of these results are doubtful; see the notes after them.", "values": {"exfoliation_energy_meV_per_Å2": 14.1, "exfoliation_energy_meV_per_atom": 17, "layer_band_gap_eV": 3.14, "layer_gap_is_direct": null, "layer_least_direct_gap_eV": 3.22, "layer_least_direct_gap_at": "Γ", "layer_band_gap_hse06_eV": 3.85, "layer_band_gap_with_spin_orbit_eV": 3.09, "layer_ionisation_energy_eV": 5.22, "layer_electron_affinity_eV": 2.09, "layer_magnetic_order": "none", "layer_thickness_between_outermost_nuclei_Å": 9.55, "layer_strain_when_freed_percent": {"least": -4.6, "greatest": 3.2}, "layer_spacing_in_the_crystal_Å": 9.16, "shortest_contact_between_layers_Å": 2.52}, "structure": {"free_layer": {"layer_group_in_its_standard_setting": "p-1", "cell": {"a": 5.79, "b": 6.578, "gamma": 110.28}, "columns": ["element", "x", "y", "height_Å"], "atoms": [["Pb", 0.8385, 0.683, -0.83], ["Pb", 0.1615, 0.317, 0.83], ["H", 0.0591, 0.9945, -4.774], ["H", 0.6149, 0.7648, -4.694], ["H", 0.231, 0.2844, -3.101], ["H", 0.3481, 0.8378, -2.945], ["H", 0.6519, 0.1622, 2.945], ["H", 0.769, 0.7156, 3.101], ["H", 0.3851, 0.2352, 4.694], ["H", 0.9409, 0.0055, 4.774], ["C", 0.9398, 0.0226, -4.015], ["C", 0.6911, 0.8936, -3.973], ["C", 0.0372, 0.1859, -3.086], ["C", 0.5423, 0.9345, -3.001], ["C", 0.8905, 0.2285, -2.078], ["C", 0.6358, 0.1015, -2.068], ["C", 0.4599, 0.1409, -1.113], ["C", 0.5401, 0.8591, 1.113], ["C", 0.3643, 0.8985, 2.068], ["C", 0.1095, 0.7715, 2.078], ["C", 0.4577, 0.0655, 3.001], ["C", 0.9628, 0.8141, 3.086], ["C", 0.3089, 0.1064, 3.973], ["C", 0.0602, 0.9774, 4.015], ["O", 0.9944, 0.3812, -1.174], ["O", 0.2657, 0.9913, -0.796], ["O", 0.5047, 0.3327, -0.66], ["O", 0.4953, 0.6673, 0.66], ["O", 0.7342, 0.0087, 0.796], ["O", 0.0056, 0.6188, 1.174]], "relaxed_in": "r²SCAN+rVV10"}, "bulk_crystal": {"cell": {"a": 5.662, "b": 18.316, "c": 6.898, "beta": 111.57}, "sites": [["Pb", "4e", 0.1577, 0.0484, 0.324], ["H", "4e", 0.0666, 0.7589, 0.5191], ["H", "4e", 0.2477, 0.6671, 0.798], ["H", "4e", 0.3361, 0.6576, 0.3558], ["H", "4e", 0.3895, 0.2537, 0.2087], ["C", "4e", 0.0476, 0.666, 0.6999], ["C", "4e", 0.0545, 0.217, 0.9562], ["C", "4e", 0.1025, 0.1108, 0.762], ["C", "4e", 0.3113, 0.2143, 0.0841], ["C", "4e", 0.3653, 0.1096, 0.8875], ["C", "4e", 0.4576, 0.5562, 0.6475], ["C", "4e", 0.4632, 0.1606, 0.0488], ["O", "4e", -0.0065, 0.0622, 0.6129], ["O", "4e", 0.2551, 0.539, 0.5033], ["O", "4e", 0.4893, 0.0296, 0.6694]], "relaxed_in": "r²SCAN+rVV10", "starting_structure": "a measured one from the Crystallography Open Database"}}, "ground_state": {"method": "r²SCAN+rVV10", "program": "dft", "energy_above_hull_meV_per_atom": 166, "magnetic_order": "none"}, "notes_on_the_results": {"notes": ["The layer's gap comes out indirect, with its valence top at k = (0, 0.5) and its conduction bottom at Γ, but by under 0.1 eV, too little for the method to settle.", "In HSE06, by the DFT code, at the same positions and without spin–orbit coupling, the layer's gap is 3.85 eV, direct or nearly so. The crystal's gap in HSE06 is 3.59 eV.", "In the DFT code's r²SCAN+rVV10, the layer's gap is 3.09 eV with spin–orbit coupling and 3.14 eV without."]}, "run_times": {"this_property": ["r²SCAN+rVV10 single point, 6 runs: from 8 s (30 atoms, 16 k-points, cell with vacuum) to 22 s (60 atoms, 32 k-points) on 16 vCPUs (AMD EPYC), summing to 85 s.", "r²SCAN+rVV10 relaxation in a fixed cell, 10 runs (30 atoms, 16 k-points, cell with vacuum): from 13 s to 22 s (both of those: 7 steps) on 16 vCPUs (AMD EPYC), summing to 3.1 min.", "r²SCAN+rVV10 single point with band energies, 4 runs (30 atoms, 16 k-points, cell with vacuum): from 13 s (bands at 32 k-points) to 21 s (bands at 72 k-points) on 16 vCPUs (AMD EPYC), summing to 69 s.", "HSE06 single point with band energies, 2 runs (bands at 2 k-points): 22 s (30 atoms, 12 k-points, cell with vacuum) and 41 s (60 atoms, 16 k-points) on 32 vCPUs (AMD EPYC).", "r²SCAN+rVV10+SOC single point with band energies (30 atoms, 12 k-points, bands at 13 k-points, cell with vacuum): 23 s on 16 vCPUs (AMD EPYC).", "Together these used 2.2 vCPU-hours."]}}